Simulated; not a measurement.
{"material": "amorphous B₇₀Si₃₀ oxide", "nominal_atomic_percent": {"B": 26.42, "O": 62.26, "Si": 11.32}, "how_its_cells_were_made": "The learned potential PET-MAD-S 1.6 cooled 6 melts of about 98 atoms (starting temperature 4200 to 4500 K) at 120 K/ps, with its pressure corrected to DFT's, to 45% of their starting temperature, and then to 300 K in a few ps. VASP, in r²SCAN+rVV10 without spin, then relaxed each glass's atoms and volume at 0 K. Springs kept the hot anions from pairing. So fast a quench leaves more disorder than a real glass has, and the composition may really crystallise or unmix.", "cell": "Number 2 of 6. One cell's values scatter about the glass's.", "atoms_in_the_cell": {"B": 26, "O": 61, "Si": 11}, "structure": {"method": "A learned potential's quench, last relaxed in r²SCAN+rVV10 by our DFT code.", "cubic_cell_side_angstrom": 10.875, "positions_angstrom": {"B": [[4.98, 1.02, 8.03], [4.04, 6.74, 0.39], [0.04, 4.62, 3.83], [7.96, 10.26, 3.34], [7.87, 7.24, 1.78], [1.7, 3.84, 10.12], [2.65, 10.41, 3.93], [5.7, 7.55, 3.19], [5.27, 9.59, 7.15], [2.67, 2.15, 2.15], [7.9, 1.58, 4.7], [8.21, 5.23, 8.05], [0.65, 9.8, 6.81], [7.4, 0.44, 1.34], [9.53, 1.74, 1.54], [8.38, 7.57, 7.87], [2.21, 6.25, 7.05], [9.29, 8.16, 3.66], [4.72, 9.24, 4.62], [1.95, 6.0, 4.6], [6.15, 3.02, 3.78], [0.59, 10.31, 10.33], [9.4, 6.63, 0.06], [9.8, 8.62, 9.56], [3.47, 6.8, 2.77], [4.45, 3.58, 5.44]], "O": [[4.89, 9.75, 5.85], [7.09, 2.68, 4.72], [0.92, 5.11, 4.75], [0.7, 3.69, 9.21], [10.87, 5.06, 2.56], [6.09, 0.72, 1.07], [1.37, 4.18, 0.53], [1.13, 5.51, 7.4], [10.35, 10.08, 6.13], [5.78, 8.7, 3.94], [4.29, 5.4, 0.43], [1.58, 0.24, 9.83], [7.47, 0.51, 3.96], [3.06, 9.28, 8.8], [7.5, 4.1, 7.78], [10.46, 3.3, 6.89], [6.59, 7.24, 2.23], [5.65, 10.71, 7.83], [7.61, 6.47, 8.14], [3.01, 6.75, 8.04], [2.32, 6.39, 3.35], [5.2, 4.69, 8.89], [9.07, 1.58, 5.39], [5.21, 4.21, 6.36], [10.21, 0.91, 2.42], [9.57, 5.23, 8.27], [4.35, 7.48, 10.16], [1.8, 1.34, 1.49], [8.68, 8.54, 8.78], [5.44, 3.08, 10.83], [10.32, 7.81, 4.49], [8.62, 9.3, 4.03], [8.13, 6.95, 0.48], [2.25, 2.87, 3.25], [0.84, 1.85, 5.21], [6.4, 2.91, 2.45], [3.47, 7.32, 1.49], [8.96, 7.39, 2.61], [1.56, 10.71, 7.21], [10.58, 9.73, 9.46], [8.34, 1.38, 0.99], [4.91, 3.43, 4.16], [9.86, 5.37, 0.22], [10.19, 7.57, 10.33], [3.96, 2.1, 1.79], [7.76, 10.15, 1.99], [0.43, 10.11, 0.79], [10.05, 3.65, 4.24], [5.68, 2.19, 7.96], [3.0, 3.64, 9.8], [0.72, 8.39, 6.87], [3.5, 9.34, 3.98], [2.59, 6.45, 5.73], [8.9, 7.7, 6.6], [3.21, 3.06, 5.74], [1.45, 10.29, 3.26], [5.2, 8.35, 7.75], [3.64, 1.0, 8.32], [4.65, 6.7, 3.45], [10.04, 2.93, 1.17], [3.07, 0.71, 4.49]], "Si": [[10.31, 2.6, 5.46], [4.46, 4.21, 10.22], [5.48, 2.22, 1.31], [3.92, 7.92, 8.68], [0.77, 0.22, 2.03], [2.33, 2.15, 4.71], [5.9, 3.78, 7.75], [2.49, 10.75, 8.54], [10.18, 8.44, 5.98], [0.06, 4.43, 7.92], [10.74, 4.37, 1.12]]}}, "density": {"method": "The volume that VASP's r²SCAN+rVV10 gave after the learned potential's quench.", "known_error": "It was 4% from the measured density (root mean square) in 45 oxide glasses and dense films.", "g_per_cm3": 2.02}, "thermal_conductivity": {"method": "Calculated by the harmonic theory of Allen and Feldman, in r²SCAN+rVV10 without spin, by our plane-wave PAW DFT code. That relaxed the cell's atoms again at its volume, to 0.003 eV/Å, and found its force constants by perturbation theory, at 500 eV and Γ. They were interpolated to 4×4×4 wavevectors, with the long-ranged forces of the Born charges. A mode's diffusivity sums its couplings to the others by the heat flux, and we gave that sum's delta function a Gaussian's standard deviation of 2 meV, which is four spacings of the lower half of the modes. The modes have Bose–Einstein statistics, and the structure is frozen at every temperature. Anharmonicity, the long free paths of sound waves, any electrons' heat and a film's interfaces are left out.", "known_error": "It usually reads low, and it failed its check on films. For about 55 bulk oxide glasses at room temperature, it gave a median 0.8 of the measured value, and 0.65 to 1.1 for eight in ten. About a quarter of those were measured as diffusivities, which we multiplied by our own heat capacities. For 19 oxide and nitride films the median was 0.8 too, but that range was 0.5 to 1.6, and it predicted the changes between one laboratory's films no better than assuming none. In–Zn and In–Ga–Zn oxides read 0.45 to 0.75, and no oxide of Hf or Zr could be checked. Other temperatures are nearly unchecked, and the cold values can be much lower still, as Si₃N₄'s was at 100 K.", "at_300_k_w_per_m_k": 0.678, "along_x_y_and_z_at_300_k_w_per_m_k": [0.707, 0.604, 0.724], "by_temperature_w_per_m_k": {"100 K": 0.338, "150 K": 0.455, "200 K": 0.546, "250 K": 0.618, "300 K": 0.678, "400 K": 0.773, "500 K": 0.843, "600 K": 0.894}}, "dielectric_response": {"method": "Perturbation theory in r²SCAN+rVV10 by our DFT code, on a shifted 2×2×2 mesh, with the ions' part from the harmonic modes at Γ. One soft mode can dominate that part in a cell.", "known_error": "These weren't themselves checked against measurements. In 356 oxide cells both constants were a median 2% above those of a method in VASP, whose static constant erred by about 25% against measured oxides. That one was 1.6 to 1.8 times too high for five of nine films with much La or Zr, and only 0.4 to 0.6 of the four highest measured constants, those of Nb₂O₅, SrTa₂O₆, LaLuO₃ and a bismuth borate.", "electronic_dielectric_constant": 2.17, "static_dielectric_constant": 3.54, "mean_born_charges_e": {"B": 2.23, "O": -1.54, "Si": 3.28}}, "run_times": ["r²SCAN+rVV10 relaxation, perturbation theory with a field and Allen–Feldman sums in our DFT code (98 atoms): 353 s on 16 vCPUs (AMD EPYC)."]}